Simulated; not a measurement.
{"series": "On β-ZrF₄(100) with one added ZrF₄ unit, one Zr atom takes one dmae after another", "what_changes": "their number", "about": "These values are gathered from the members' own records, and the series may have further members that aren't given here. A pair of members is compared in the methods that have both. The methods disagree on it if two put it in opposite orders, each by more than any stated margin, and it's otherwise too close to tell if one is within that margin. Signs are counted likewise. A percentage is null where the mean size is within the margin. Agreement between methods doesn't show that they're right.", "quantities": [{"quantity": "the energy to take up the last ligand from its acid, in eV", "methods_and_checks": ["A model of a step in thermal atomic layer etching. Materials and reagents are varied systematically, so this pair needn't be a known or workable etch. Each value is the energy of its equation's right side less the left, so a large positive one is a very unfavourable step. What isn't in square brackets is a gas. Each gas is the one written molecule, though some would condense or form dimers, as those of Al and Ga do strongly. Plane-wave PAW DFT, with no zero-point terms. Learned potentials proposed the structures, r²SCAN+rVV10 converged them, and any other method is a single point on those. RPBE has no dispersion term, so can put a state that dispersion binds, as it does a large adsorbed molecule, far too high. This sort missed our check against the temperatures at which chlorosilanes and TiCl₄ begin to etch fluoride powders, which tests only an order. Over 17 cases, the energy of an atom's whole removal from one flat face in r²SCAN+rVV10 put 28 of 38 like pairs (74%) in the measured order, where the mark was 75% and chance gives 50%. Those cases rest on seven slabs, and no other ligand or sort of surface was tested. With two or more ligands on the atom, one search alone can miss a far lower form. "], "members": [{"member": "1", "note": "[surface] + Hdmae → [Zr with 1 dmae] + HF. It starts from a rebuilt surface, 0.06 eV below the prepared one in r²SCAN+rVV10, in which the Zr atom has 6 F as neighbours. HSE06-D3(BJ), rev-vdW-DF2 and above all RPBE put the prepared surface below the rebuilt one, which shifts their values wherever only one side is rebuilt. dmae is 2-dimethylaminoethoxide.", "r²SCAN+rVV10": -1.07, "ωB97M-V": -1.09}, {"member": "2", "note": "[Zr with 1 dmae] + Hdmae → [Zr with 2 dmae] + HF. It starts from a rebuilt surface, 0.06 eV below the prepared one in r²SCAN+rVV10, in which the Zr atom has 6 F as neighbours. HSE06-D3(BJ), rev-vdW-DF2 and above all RPBE put the prepared surface below the rebuilt one, which shifts their values wherever only one side is rebuilt. With 2 dmae, the Zr atom has moved 2.6 Å from its place in the rebuilt surface, and is already partly removed. With 2 dmae, a ligand is mainly bonded to a neighbouring Zr atom. dmae is 2-dimethylaminoethoxide.", "r²SCAN+rVV10": -0.65, "HSE06-D3(BJ)": -0.53, "rev-vdW-DF2": -0.38, "RPBE": 1.04, "ωB97M-V": -0.7}, {"member": "3", "note": "[Zr with 2 dmae] + Hdmae → [Zr with 3 dmae] + HF. It starts from a rebuilt surface, 0.06 eV below the prepared one in r²SCAN+rVV10, in which the Zr atom has 6 F as neighbours. HSE06-D3(BJ), rev-vdW-DF2 and above all RPBE put the prepared surface below the rebuilt one, which shifts their values wherever only one side is rebuilt. With 2 dmae, the Zr atom has moved 2.6 Å from its place in the rebuilt surface, and is already partly removed. With 2 dmae, a ligand is mainly bonded to a neighbouring Zr atom. With 3 dmae, the Zr atom has moved 2.8 Å from its place in the rebuilt surface, and is already partly removed. With 3 dmae, a ligand is mainly bonded to a neighbouring Zr atom. dmae is 2-dimethylaminoethoxide.", "r²SCAN+rVV10": -0.2, "HSE06-D3(BJ)": -0.09, "rev-vdW-DF2": 0.03, "RPBE": 1.6, "ωB97M-V": -0.29}]}, {"quantity": "the energy for the atom to leave with its ligands, in eV", "methods_and_checks": ["A model of a step in thermal atomic layer etching. Materials and reagents are varied systematically, so this pair needn't be a known or workable etch. Each value is the energy of its equation's right side less the left, so a large positive one is a very unfavourable step. What isn't in square brackets is a gas. Each gas is the one written molecule, though some would condense or form dimers, as those of Al and Ga do strongly. Plane-wave PAW DFT, with no zero-point terms. Learned potentials proposed the structures, r²SCAN+rVV10 converged them, and any other method is a single point on those. RPBE has no dispersion term, so can put a state that dispersion binds, as it does a large adsorbed molecule, far too high. This sort missed our check against the temperatures at which chlorosilanes and TiCl₄ begin to etch fluoride powders, which tests only an order. Over 17 cases, the energy of an atom's whole removal from one flat face in r²SCAN+rVV10 put 28 of 38 like pairs (74%) in the measured order, where the mark was 75% and chance gives 50%. Those cases rest on seven slabs, and no other ligand or sort of surface was tested. With two or more ligands on the atom, one search alone can miss a far lower form. "], "members": [{"member": "1", "note": "[Zr with 1 dmae] → [vacancy] + ZrF₃(dmae). It starts from a rebuilt surface, 0.06 eV below the prepared one in r²SCAN+rVV10, in which the Zr atom has 6 F as neighbours. HSE06-D3(BJ), rev-vdW-DF2 and above all RPBE put the prepared surface below the rebuilt one, which shifts their values wherever only one side is rebuilt.", "r²SCAN+rVV10": 2.88, "HSE06-D3(BJ)": 2.53, "rev-vdW-DF2": 2.25, "RPBE": 0.36, "ωB97M-V": 2.9}, {"member": "2", "note": "[Zr with 2 dmae] → [vacancy] + ZrF₂(dmae)₂. It starts from a rebuilt surface, 0.06 eV below the prepared one in r²SCAN+rVV10, in which the Zr atom has 6 F as neighbours. HSE06-D3(BJ), rev-vdW-DF2 and above all RPBE put the prepared surface below the rebuilt one, which shifts their values wherever only one side is rebuilt. With 2 dmae, the Zr atom has moved 2.6 Å from its place in the rebuilt surface, and is already partly removed. With 2 dmae, a ligand is mainly bonded to a neighbouring Zr atom.", "r²SCAN+rVV10": 3.51, "HSE06-D3(BJ)": 3.1, "rev-vdW-DF2": 2.69, "RPBE": -0.11, "ωB97M-V": 3.55}, {"member": "3", "note": "[Zr with 3 dmae] → [vacancy] + ZrF(dmae)₃. It starts from a rebuilt surface, 0.06 eV below the prepared one in r²SCAN+rVV10, in which the Zr atom has 6 F as neighbours. HSE06-D3(BJ), rev-vdW-DF2 and above all RPBE put the prepared surface below the rebuilt one, which shifts their values wherever only one side is rebuilt. With 3 dmae, the Zr atom has moved 2.8 Å from its place in the rebuilt surface, and is already partly removed. With 3 dmae, a ligand is mainly bonded to a neighbouring Zr atom.", "r²SCAN+rVV10": 4.05, "HSE06-D3(BJ)": 3.58, "rev-vdW-DF2": 3.04, "RPBE": -0.67, "ωB97M-V": 4.12}], "agreement": {"margin": 0.03, "all methods but RPBE": {"on_each_member's_sign": {"agree": 3, "disagree": 0}, "on_each_pair's_order": {"agree": 3, "disagree": 0}}, "all methods": {"on_each_member's_sign": {"agree": 1, "disagree": 2}, "on_each_pair's_order": {"agree": 0, "disagree": 3}}, "HSE06-D3(BJ) against r²SCAN+rVV10": {"on_each_member's_sign": {"agree": 3, "disagree": 0}, "on_each_pair's_order": {"agree": 3, "disagree": 0}, "mean_difference": -0.41, "mean_absolute_difference_as_percent_of_the_mean_size": 11.8, "mean_absolute_difference_in_changes_between_members_as_percent_of_their_mean_size": 10.3}, "rev-vdW-DF2 against r²SCAN+rVV10": {"on_each_member's_sign": {"agree": 3, "disagree": 0}, "on_each_pair's_order": {"agree": 3, "disagree": 0}, "mean_difference": -0.82, "mean_absolute_difference_as_percent_of_the_mean_size": 23.6, "mean_absolute_difference_in_changes_between_members_as_percent_of_their_mean_size": 32.5}, "ωB97M-V against r²SCAN+rVV10": {"on_each_member's_sign": {"agree": 3, "disagree": 0}, "on_each_pair's_order": {"agree": 3, "disagree": 0}, "mean_difference": 0.0433, "mean_absolute_difference_as_percent_of_the_mean_size": 1.2, "mean_absolute_difference_in_changes_between_members_as_percent_of_their_mean_size": 4.3}, "RPBE against r²SCAN+rVV10": {"on_each_member's_sign": {"agree": 1, "disagree": 2}, "on_each_pair's_order": {"agree": 0, "disagree": 3}, "mean_difference": -3.62, "mean_absolute_difference_as_percent_of_the_mean_size": 104.0, "mean_absolute_difference_in_changes_between_members_as_percent_of_their_mean_size": 188.0}}}, {"quantity": "the energy of the whole removal from this site, in eV", "methods_and_checks": ["A model of a step in thermal atomic layer etching. Materials and reagents are varied systematically, so this pair needn't be a known or workable etch. Each value is the energy of its equation's right side less the left, so a large positive one is a very unfavourable step. What isn't in square brackets is a gas. Each gas is the one written molecule, though some would condense or form dimers, as those of Al and Ga do strongly. Plane-wave PAW DFT, with no zero-point terms. Learned potentials proposed the structures, r²SCAN+rVV10 converged them, and any other method is a single point on those. RPBE has no dispersion term, so can put a state that dispersion binds, as it does a large adsorbed molecule, far too high. This sort missed our check against the temperatures at which chlorosilanes and TiCl₄ begin to etch fluoride powders, which tests only an order. Over 17 cases, the energy of an atom's whole removal from one flat face in r²SCAN+rVV10 put 28 of 38 like pairs (74%) in the measured order, where the mark was 75% and chance gives 50%. Those cases rest on seven slabs, and no other ligand or sort of surface was tested. With two or more ligands on the atom, one search alone can miss a far lower form. "], "members": [{"member": "1", "note": "[surface] + Hdmae → [vacancy] + ZrF₃(dmae) + HF. It starts from a rebuilt surface, 0.06 eV below the prepared one in r²SCAN+rVV10, in which the Zr atom has 6 F as neighbours. HSE06-D3(BJ), rev-vdW-DF2 and above all RPBE put the prepared surface below the rebuilt one, which shifts their values wherever only one side is rebuilt.", "r²SCAN+rVV10": 1.81, "HSE06-D3(BJ)": 1.29, "ωB97M-V": 1.81}, {"member": "2", "note": "[surface] + 2 Hdmae → [vacancy] + ZrF₂(dmae)₂ + 2 HF. It starts from a rebuilt surface, 0.06 eV below the prepared one in r²SCAN+rVV10, in which the Zr atom has 6 F as neighbours. HSE06-D3(BJ), rev-vdW-DF2 and above all RPBE put the prepared surface below the rebuilt one, which shifts their values wherever only one side is rebuilt.", "r²SCAN+rVV10": 1.8, "HSE06-D3(BJ)": 1.33, "ωB97M-V": 1.76}, {"member": "3", "note": "[surface] + 3 Hdmae → [vacancy] + ZrF(dmae)₃ + 3 HF. It starts from a rebuilt surface, 0.06 eV below the prepared one in r²SCAN+rVV10, in which the Zr atom has 6 F as neighbours. HSE06-D3(BJ), rev-vdW-DF2 and above all RPBE put the prepared surface below the rebuilt one, which shifts their values wherever only one side is rebuilt.", "r²SCAN+rVV10": 2.14, "HSE06-D3(BJ)": 1.72, "rev-vdW-DF2": 1.45, "ωB97M-V": 2.04}]}, {"quantity": "the energy of the whole removal from the bulk crystal, in eV", "methods_and_checks": ["A model of a step in thermal atomic layer etching. Materials and reagents are varied systematically, so this pair needn't be a known or workable etch. Each value is the energy of its equation's right side less the left, so a large positive one is a very unfavourable step. What isn't in square brackets is a gas. Each gas is the one written molecule, though some would condense or form dimers, as those of Al and Ga do strongly. Plane-wave PAW DFT, with no zero-point terms. Learned potentials proposed the structures, r²SCAN+rVV10 converged them, and any other method is a single point on those. RPBE has no dispersion term, so can put a state that dispersion binds, as it does a large adsorbed molecule, far too high. This sort missed our check against the temperatures at which chlorosilanes and TiCl₄ begin to etch fluoride powders, which tests only an order. Over 17 cases, the energy of an atom's whole removal from one flat face in r²SCAN+rVV10 put 28 of 38 like pairs (74%) in the measured order, where the mark was 75% and chance gives 50%. Those cases rest on seven slabs, and no other ligand or sort of surface was tested. With two or more ligands on the atom, one search alone can miss a far lower form. "], "members": [{"member": "1", "note": "[Zr's share of the crystal] + Hdmae → ZrF₃(dmae) + HF.", "r²SCAN+rVV10": 2.3, "HSE06-D3(BJ)": 2.04, "rev-vdW-DF2": 1.69, "RPBE": 0.56, "ωB97M-V": 2.31}, {"member": "2", "note": "[Zr's share of the crystal] + 2 Hdmae → ZrF₂(dmae)₂ + 2 HF.", "r²SCAN+rVV10": 2.3, "HSE06-D3(BJ)": 2.08, "rev-vdW-DF2": 1.75, "RPBE": 1.13, "ωB97M-V": 2.27}, {"member": "3", "note": "[Zr's share of the crystal] + 3 Hdmae → ZrF(dmae)₃ + 3 HF.", "r²SCAN+rVV10": 2.63, "HSE06-D3(BJ)": 2.47, "rev-vdW-DF2": 2.13, "RPBE": 2.17, "ωB97M-V": 2.54}], "agreement": {"margin": 0.03, "all methods but RPBE": {"on_each_member's_sign": {"agree": 3, "disagree": 0}, "on_each_pair's_order": {"agree": 2, "disagree": 1}}, "all methods": {"on_each_member's_sign": {"agree": 3, "disagree": 0}, "on_each_pair's_order": {"agree": 2, "disagree": 1}}, "HSE06-D3(BJ) against r²SCAN+rVV10": {"on_each_member's_sign": {"agree": 3, "disagree": 0}, "on_each_pair's_order": {"agree": 2, "disagree": 0, "too_close_to_tell": 1}, "mean_difference": -0.213, "mean_absolute_difference_as_percent_of_the_mean_size": 8.9, "mean_absolute_difference_in_changes_between_members_as_percent_of_their_mean_size": 30.3}, "rev-vdW-DF2 against r²SCAN+rVV10": {"on_each_member's_sign": {"agree": 3, "disagree": 0}, "on_each_pair's_order": {"agree": 2, "disagree": 0, "too_close_to_tell": 1}, "mean_difference": -0.553, "mean_absolute_difference_as_percent_of_the_mean_size": 23.0, "mean_absolute_difference_in_changes_between_members_as_percent_of_their_mean_size": 33.3}, "ωB97M-V against r²SCAN+rVV10": {"on_each_member's_sign": {"agree": 3, "disagree": 0}, "on_each_pair's_order": {"agree": 2, "disagree": 0, "too_close_to_tell": 1}, "mean_difference": -0.0367, "mean_absolute_difference_as_percent_of_the_mean_size": 1.8, "mean_absolute_difference_in_changes_between_members_as_percent_of_their_mean_size": 30.3}, "RPBE against r²SCAN+rVV10": {"on_each_member's_sign": {"agree": 3, "disagree": 0}, "on_each_pair's_order": {"agree": 2, "disagree": 0, "too_close_to_tell": 1}, "mean_difference": -1.12, "mean_absolute_difference_as_percent_of_the_mean_size": 46.6, "mean_absolute_difference_in_changes_between_members_as_percent_of_their_mean_size": 387.9}}}]}